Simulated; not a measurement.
{"formula": "Rb2Zn(SeO3)2", "space_group": "R-3m", "property": "effective masses", "method": {"name": "r²SCAN without spin–orbit coupling or phonons, as the bare bands' conductivity masses, averaged over each edge's carriers at 300 K", "program": "The DFT code and BoltzTraP2 26.3.1", "known_error": "We have no test on bands as narrow as its holes', whose masses depend strongly on the functional, and whose real carriers often hop as small polarons, while in our tests the electrons' masses of 12 semiconductors were 8% off HSE06's."}, "notes": ["A carrier's mass is the harmonic mean over directions.", "The distance to the next band is the least at one k-point, among the states within 0.1 eV of the edge.", "Values are capped at 50 mₑ. A heavier mass is only rough, and the interpolation's noise can make it far too light.", "Coordinates of k are in the reciprocal axes of the conventional cell.", "The remaining notes are on the crystal's structure and ground state.", "The gap in r²SCAN is typically 20 to 30% too narrow, by our tests."], "structure": {"cell": {"a": 5.572, "c": 19.463}, "sites": [["Rb", "6c", 0, 0, 0.1952], ["Zn", "3a", 0, 0, 0], ["Se", "6c", 0, 0, 0.3663], ["O", "18h", 0.16, 0.84, 0.5967]], "relaxed_in": "r²SCAN", "starting_structure": "a calculated one, made by putting other elements into a structure from the Materials Project or the Crystallography Open Database and relaxing it with the learned potential PET-OMat"}, "values": {"electron_mass_mₑ": 0.59, "electron_masses_by_direction_mₑ": {"in the ab plane": 0.43, "along c": 2.1}, "electron_density_of_states_mass_mₑ": 0.7, "effective_density_of_conduction_states_at_300_K_per_cm3": 1.5e+19, "conduction_bottom_at": "Γ", "distance_to_the_next_conduction_band_eV": 0.42, "hole_mass_mₑ": 7.8, "hole_masses_by_direction_mₑ": {"in the ab plane": 5.4, "along c": "over 50"}, "hole_density_of_states_mass_mₑ": 16, "effective_density_of_valence_states_at_300_K_per_cm3": 1.5e+21, "valence_top_at": "near k = (0.34, 0.34, 0)", "distance_to_the_next_valence_band_eV": 0.03}, "ground_state": {"method": "r²SCAN", "program": "dft", "energy_above_hull_meV_per_atom": 0, "magnetic_order": "none"}, "notes_on_the_results": {"notes": ["Holes, whose edge lies at a point near k = (0.34, 0.34, 0): 5.40 mₑ in the ab plane and 77 along c, with a harmonic mean of 7.83. Their density-of-states mass, with all bands and valleys, is 15.5 mₑ. At the edge's own wavevector, the next band lies 0.12 eV lower. Among the states within 0.1 eV of the edge, that vertical distance falls to about 0.03 eV."]}, "run_times": {"this_property": ["r²SCAN single point with band energies, 2 runs (11 atoms, 4×4×4 k-mesh): 7 s (bands at 1 k-point) and 12 s (bands at 40 k-points) on 4 vCPUs (Intel Xeon).", "r²SCAN single point with band energies, 4 runs (11 atoms, 4×4×4 k-mesh): from 7 s (bands at 258 k-points) to 21 s (bands at 320 k-points) on 16 vCPUs, summing to 45 s.", "BoltzTraP2, band interpolation and Boltzmann transport (11 atoms, 8 bands, 522 irreducible k-points): 8 s on 4 vCPUs (AMD EPYC).", "Together these used 14 vCPU-minutes."]}}